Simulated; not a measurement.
{"material": "amorphous Al₀.₇B₀.₃O₀.₉₁N₀.₃₉ on GaN", "family": "amorphous insulators on GaN and silicon carbide", "design": {"channel": "GaN", "host": "Al", "guest": "B", "share": 0.3, "nitrogen": 0.3}, "what": "one periodic stack of amorphous Al₀.₇B₀.₃O₀.₉₁N₀.₃₉ and GaN(0001), with two interfaces", "formula": "Al42Ga120B18H18N146O60", "method": "Quenched from the melt with the learned potential PET-MAD, and partly relaxed in r²SCAN with the channel's inner planes held. The barriers use this stack's line-up, HSE06 edges for the channel, and dielectric-dependent PBE0 edges for the vibrating glass. The channel is two mirrored halves, whose backs are capped with hydrogen and face each other across a gap.", "check_against_measurements": {"summary": "Barriers for holes were compared with 18 photoemission values from three groups, mostly of simple oxides on GaN. A change of insulator within one group's values was 0.63 eV off, against 1.03 eV for predicting no change, but among the metal oxides alone it was hardly better than predicting no change. Barriers for electrons failed the same check (1.6 eV off, no better than no change), and oxynitrides, the interface's own dipole and the other properties are unchecked.", "properties": {"barrier for holes": {"bar": "missed, with an error in a change of 0.63 eV, where 0.5 was allowed and predicting no change gives 1.03", "least_change_taken_as_resolved": "0.65 eV"}}, "failed": {"barrier for electrons": "an error in a change of 1.63 eV, against a bar of 0.50 and 1.60 for predicting no change"}}, "known_limit": "Against 12 measured cases on GaN and SiC, ten of this method's conduction edges were within about 0.8 eV, as often high as low. MgO's was about 3 eV too low, and that of an oxide of Al and Ti 1.5 eV too high. So a change in the barrier for electrons between insulators was no better than predicting none.", "caveats": ["By our own rule, a cell is partly crystallised if its cations' strongest Bragg peak is over half a perfect crystal's. Glassy ones have 0.15 to 0.4 of it, and some lie between.", "The hybrid's gaps of these glasses can miss those of real films by about 2 eV either way. Silica's is 9.9 eV against a measured 8.9 (Afanas'ev and Stesmans, 2000), and MgO's barriers on GaN are 2.3 eV for holes and 0.1 for electrons, against a measured 1.2 and 2.8 (Supardan and colleagues, 2019)."], "against_photoemission": "This very pair wasn't compared. In the check's Al₂O₃ on GaN, the insulator's conduction edge over the channel's valence edge is 0.13 eV above the median of 3 series of measurements (whose values span 0.8 eV), and the barrier for holes is within 0.1 eV of the median of 2 series of measurements (whose values span 0.8 eV). Nitrogen moves the valence edge, and this design may miss by another amount.", "quench_ps": 13.8, "partly_crystallised": false, "strongest_bragg_peak_of_the_cations": 0.189, "barriers_ev": {"electrons": 2.65, "holes": 0.627}, "r2scan_gap_at_one_k_point_ev": 1.037, "largest_force_left_ev_angstrom": 0.089, "structure_from_learned_potential": {"lattice_angstrom": [[9.567, 5.524, 0.0], [-9.567, 5.524, 0.0], [0.0, 0.0, 47.495]], "sites_fractional": [["Ga", 0.006, 0.5035, 0.5865], ["Ga", 0.1683, 0.8402, 0.5916], ["Ga", 0.0015, 0.0055, 0.5922], ["Ga", 0.1688, 0.3345, 0.5891], ["Ga", 0.333, 0.665, 0.5916], ["Ga", 0.3398, 0.1694, 0.5902], ["Ga", 0.5029, 0.4994, 0.5886], ["Ga", 0.6655, 0.8365, 0.5918], ["Ga", 0.5039, 0.9988, 0.5895], ["Ga", 0.6748, 0.3357, 0.5891], ["Ga", 0.8443, 0.6728, 0.5926], ["Ga", 0.839, 0.1729, 0.5928], ["N", 0.1724, 0.6741, 0.5771], ["N", 0.3371, 0.0024, 0.5769], ["N", 0.1726, 0.1689, 0.5773], ["N", 0.3364, 0.5011, 0.5767], ["N", 0.4989, 0.8288, 0.5766], ["N", 0.507, 0.3344, 0.5766], ["N", 0.6731, 0.6708, 0.5799], ["N", 0.8314, 0.0037, 0.5784], ["N", 0.6726, 0.1684, 0.5776], ["N", 0.8365, 0.5051, 0.5766], ["N", 0.0022, 0.8393, 0.577], ["N", 0.0022, 0.3333, 0.5762], ["Ga", 0.1688, 0.6691, 0.5359], ["Ga", 0.3333, 0.9999, 0.536], ["Ga", 0.1672, 0.1661, 0.5362], ["Ga", 0.3333, 0.5005, 0.5357], ["Ga", 0.4997, 0.8321, 0.536], ["Ga", 0.5004, 0.3327, 0.5355], ["Ga", 0.6687, 0.6683, 0.5368], ["Ga", 0.8331, 0.0007, 0.5368], ["Ga", 0.668, 0.1666, 0.5361], ["Ga", 0.8332, 0.5014, 0.5356], ["Ga", 0.0004, 0.8343, 0.5364], ["Ga", 0.9996, 0.3321, 0.5354], ["N", 0.0, 0.5, 0.5226], ["N", 0.1667, 0.8333, 0.5226], ["N", 0.0, 0.0, 0.5226], ["N", 0.1667, 0.3333, 0.5226], ["N", 0.3333, 0.6667, 0.5226], ["N", 0.3333, 0.1667, 0.5226], ["N", 0.5, 0.5, 0.5226], ["N", 0.6667, 0.8333, 0.5226], ["N", 0.5, 0.0, 0.5226], ["N", 0.6667, 0.3333, 0.5226], ["N", 0.8333, 0.6667, 0.5226], ["N", 0.8333, 0.1667, 0.5226], ["Ga", 0.0, 0.5, 0.4814], ["Ga", 0.1667, 0.8333, 0.4814], ["Ga", 0.0, 0.0, 0.4814], ["Ga", 0.1667, 0.3333, 0.4814], ["Ga", 0.3333, 0.6667, 0.4814], ["Ga", 0.3333, 0.1667, 0.4814], ["Ga", 0.5, 0.5, 0.4814], ["Ga", 0.6667, 0.8333, 0.4814], ["Ga", 0.5, 0.0, 0.4814], ["Ga", 0.6667, 0.3333, 0.4814], ["Ga", 0.8333, 0.6667, 0.4814], ["Ga", 0.8333, 0.1667, 0.4814], ["N", 0.1667, 0.6667, 0.4679], ["N", 0.3333, 1.0, 0.4679], ["N", 0.1667, 0.1667, 0.4679], ["N", 0.3333, 0.5, 0.4679], ["N", 0.5, 0.8333, 0.4679], ["N", 0.5, 0.3333, 0.4679], ["N", 0.6667, 0.6667, 0.4679], ["N", 0.8333, 1.0, 0.4679], ["N", 0.6667, 0.1667, 0.4679], ["N", 0.8333, 0.5, 0.4679], ["N", 0.0, 0.8333, 0.4679], ["N", 1.0, 0.3333, 0.4679], ["Ga", 0.1667, 0.6667, 0.4267], ["Ga", 0.3333, 1.0, 0.4267], ["Ga", 0.1667, 0.1667, 0.4267], ["Ga", 0.3333, 0.5, 0.4267], ["Ga", 0.5, 0.8333, 0.4267], ["Ga", 0.5, 0.3333, 0.4267], ["Ga", 0.6667, 0.6667, 0.4267], ["Ga", 0.8333, 1.0, 0.4267], ["Ga", 0.6667, 0.1667, 0.4267], ["Ga", 0.8333, 0.5, 0.4267], ["Ga", 0.0, 0.8333, 0.4267], ["Ga", 1.0, 0.3333, 0.4267], ["N", 0.0, 0.5, 0.4132], ["N", 0.1667, 0.8333, 0.4132], ["N", 0.0, 0.0, 0.4132], ["N", 0.1667, 0.3333, 0.4132], ["N", 0.3333, 0.6667, 0.4132], ["N", 0.3333, 0.1667, 0.4132], ["N", 0.5, 0.5, 0.4132], ["N", 0.6667, 0.8333, 0.4132], ["N", 0.5, 0.0, 0.4132], ["N", 0.6667, 0.3333, 0.4132], ["N", 0.8333, 0.6667, 0.4132], ["N", 0.8333, 0.1667, 0.4132], ["Ga", 0.0, 0.5, 0.372], ["Ga", 0.1667, 0.8333, 0.372], ["Ga", 0.0, 0.0, 0.372], ["Ga", 0.1667, 0.3333, 0.372], ["Ga", 0.3333, 0.6667, 0.372], ["Ga", 0.3333, 0.1667, 0.372], ["Ga", 0.5, 0.5, 0.372], ["Ga", 0.6667, 0.8333, 0.372], ["Ga", 0.5, 0.0, 0.372], ["Ga", 0.6667, 0.3333, 0.372], ["Ga", 0.8333, 0.6667, 0.372], ["Ga", 0.8333, 0.1667, 0.372], ["N", 0.1667, 0.6667, 0.3585], ["N", 0.3333, 1.0, 0.3585], ["N", 0.1667, 0.1667, 0.3585], ["N", 0.3333, 0.5, 0.3585], ["N", 0.5, 0.8333, 0.3585], ["N", 0.5, 0.3333, 0.3585], ["N", 0.6667, 0.6667, 0.3585], ["N", 0.8333, 1.0, 0.3585], ["N", 0.6667, 0.1667, 0.3585], ["N", 0.8333, 0.5, 0.3585], ["N", 0.0, 0.8333, 0.3585], ["N", 1.0, 0.3333, 0.3585], ["H", 0.3333, 1.0, 0.3371], ["H", 0.1667, 0.1667, 0.3371], ["H", 0.3333, 0.5, 0.3371], ["H", 0.5, 0.8333, 0.3371], ["H", 0.6667, 0.6667, 0.3371], ["H", 0.6667, 0.1667, 0.3371], ["H", 0.8333, 0.5, 0.3371], ["H", 0.0, 0.8333, 0.3371], ["H", 1.0, 0.3333, 0.3371], ["Ga", 0.9931, 0.5001, 0.9979], ["Ga", 0.1686, 0.8317, 0.9989], ["Ga", 0.0025, 0.9983, 0.0006], ["Ga", 0.1645, 0.3293, 0.0022], ["Ga", 0.3252, 0.6586, 0.0009], ["Ga", 0.3337, 0.1641, 0.002], ["Ga", 0.4982, 0.4958, 0.0042], ["Ga", 0.6656, 0.8289, 0.001], ["Ga", 0.4995, 0.993, 0.9978], ["Ga", 0.6645, 0.3278, 0.0021], ["Ga", 0.8341, 0.6639, 0.0021], ["Ga", 0.829, 0.1568, 0.9979], ["N", 0.1599, 0.6597, 0.0137], ["N", 0.3358, 0.9982, 0.0134], ["N", 0.1689, 0.167, 0.0153], ["N", 0.3324, 0.4974, 0.0143], ["N", 0.4961, 0.8263, 0.013], ["N", 0.5003, 0.3313, 0.0157], ["N", 0.6667, 0.6631, 0.0139], ["N", 0.8329, 0.9941, 0.0138], ["N", 0.6643, 0.161, 0.013], ["N", 0.8287, 0.4957, 0.014], ["N", 0.0005, 0.8287, 0.0134], ["N", 0.9949, 0.3313, 0.0112], ["Ga", 0.1651, 0.6658, 0.0544], ["Ga", 0.334, 0.9993, 0.0544], ["Ga", 0.1671, 0.1666, 0.0555], ["Ga", 0.3328, 0.5001, 0.0555], ["Ga", 0.4993, 0.8331, 0.0544], ["Ga", 0.4999, 0.3323, 0.0561], ["Ga", 0.6675, 0.6672, 0.0554], ["Ga", 0.8339, 1.0, 0.0546], ["Ga", 0.6662, 0.1649, 0.0543], ["Ga", 0.8333, 0.4993, 0.0551], ["Ga", 0.0012, 0.8335, 0.0546], ["Ga", 0.9983, 0.3332, 0.0537], ["N", 0.0, 0.5, 0.0682], ["N", 0.1667, 0.8333, 0.0682], ["N", 0.0, 0.0, 0.0682], ["N", 0.1667, 0.3333, 0.0682], ["N", 0.3333, 0.6667, 0.0682], ["N", 0.3333, 0.1667, 0.0682], ["N", 0.5, 0.5, 0.0682], ["N", 0.6667, 0.8333, 0.0682], ["N", 0.5, 0.0, 0.0682], ["N", 0.6667, 0.3333, 0.0682], ["N", 0.8333, 0.6667, 0.0682], ["N", 0.8333, 0.1667, 0.0682], ["Ga", 0.0, 0.5, 0.1094], ["Ga", 0.1667, 0.8333, 0.1094], ["Ga", 0.0, 0.0, 0.1094], ["Ga", 0.1667, 0.3333, 0.1094], ["Ga", 0.3333, 0.6667, 0.1094], ["Ga", 0.3333, 0.1667, 0.1094], ["Ga", 0.5, 0.5, 0.1094], ["Ga", 0.6667, 0.8333, 0.1094], ["Ga", 0.5, 0.0, 0.1094], ["Ga", 0.6667, 0.3333, 0.1094], ["Ga", 0.8333, 0.6667, 0.1094], ["Ga", 0.8333, 0.1667, 0.1094], ["N", 0.1667, 0.6667, 0.1228], ["N", 0.3333, 1.0, 0.1228], ["N", 0.1667, 0.1667, 0.1228], ["N", 0.3333, 0.5, 0.1228], ["N", 0.5, 0.8333, 0.1228], ["N", 0.5, 0.3333, 0.1228], ["N", 0.6667, 0.6667, 0.1228], ["N", 0.8333, 1.0, 0.1228], ["N", 0.6667, 0.1667, 0.1228], ["N", 0.8333, 0.5, 0.1228], ["N", 0.0, 0.8333, 0.1228], ["N", 1.0, 0.3333, 0.1228], ["Ga", 0.1667, 0.6667, 0.164], ["Ga", 0.3333, 1.0, 0.164], ["Ga", 0.1667, 0.1667, 0.164], ["Ga", 0.3333, 0.5, 0.164], ["Ga", 0.5, 0.8333, 0.164], ["Ga", 0.5, 0.3333, 0.164], ["Ga", 0.6667, 0.6667, 0.164], ["Ga", 0.8333, 1.0, 0.164], ["Ga", 0.6667, 0.1667, 0.164], ["Ga", 0.8333, 0.5, 0.164], ["Ga", 0.0, 0.8333, 0.164], ["Ga", 1.0, 0.3333, 0.164], ["N", 0.0, 0.5, 0.1775], ["N", 0.1667, 0.8333, 0.1775], ["N", 0.0, 0.0, 0.1775], ["N", 0.1667, 0.3333, 0.1775], ["N", 0.3333, 0.6667, 0.1775], ["N", 0.3333, 0.1667, 0.1775], ["N", 0.5, 0.5, 0.1775], ["N", 0.6667, 0.8333, 0.1775], ["N", 0.5, 0.0, 0.1775], ["N", 0.6667, 0.3333, 0.1775], ["N", 0.8333, 0.6667, 0.1775], ["N", 0.8333, 0.1667, 0.1775], ["Ga", 0.0, 0.5, 0.2187], ["Ga", 0.1667, 0.8333, 0.2187], ["Ga", 0.0, 0.0, 0.2187], ["Ga", 0.1667, 0.3333, 0.2187], ["Ga", 0.3333, 0.6667, 0.2187], ["Ga", 0.3333, 0.1667, 0.2187], ["Ga", 0.5, 0.5, 0.2187], ["Ga", 0.6667, 0.8333, 0.2187], ["Ga", 0.5, 0.0, 0.2187], ["Ga", 0.6667, 0.3333, 0.2187], ["Ga", 0.8333, 0.6667, 0.2187], ["Ga", 0.8333, 0.1667, 0.2187], ["N", 0.1667, 0.6667, 0.2322], ["N", 0.3333, 1.0, 0.2322], ["N", 0.1667, 0.1667, 0.2322], ["N", 0.3333, 0.5, 0.2322], ["N", 0.5, 0.8333, 0.2322], ["N", 0.5, 0.3333, 0.2322], ["N", 0.6667, 0.6667, 0.2322], ["N", 0.8333, 1.0, 0.2322], ["N", 0.6667, 0.1667, 0.2322], ["N", 0.8333, 0.5, 0.2322], ["N", 0.0, 0.8333, 0.2322], ["N", 1.0, 0.3333, 0.2322], ["H", 0.3333, 1.0, 0.2537], ["H", 0.1667, 0.1667, 0.2537], ["H", 0.3333, 0.5, 0.2537], ["H", 0.5, 0.8333, 0.2537], ["H", 0.6667, 0.6667, 0.2537], ["H", 0.6667, 0.1667, 0.2537], ["H", 0.8333, 0.5, 0.2537], ["H", 0.0, 0.8333, 0.2537], ["H", 1.0, 0.3333, 0.2537], ["O", 0.013, 0.9811, 0.8351], ["O", 0.3915, 0.3067, 0.8738], ["B", 0.2663, 0.7539, 0.8951], ["Al", 0.8567, 0.3696, 0.6445], ["O", 0.4502, 0.5451, 0.8647], ["Al", 0.3304, 0.678, 0.6658], ["O", 0.0076, 0.7266, 0.8592], ["Al", 0.3831, 0.9773, 0.7474], ["O", 0.737, 0.3743, 0.7246], ["O", 0.036, 0.8553, 0.6826], ["Al", 0.9194, 0.8032, 0.8402], ["O", 0.7538, 0.7615, 0.6743], ["Al", 0.6376, 0.3508, 0.8268], ["B", 0.0339, 0.5703, 0.6921], ["O", 0.9985, 0.2118, 0.8093], ["N", 0.1653, 0.8555, 0.6323], ["O", 0.6112, 0.3124, 0.9622], ["Al", 0.0169, 0.1812, 0.6456], ["O", 0.3194, 0.0903, 0.7504], ["O", 0.8054, 0.477, 0.8201], ["O", 0.3622, 0.6645, 0.7981], ["N", 0.1911, 0.1567, 0.7825], ["O", 0.8174, 0.6492, 0.9603], ["N", 0.8513, 0.9278, 0.7242], ["Al", 0.1871, 0.1738, 0.9508], ["Al", 0.6706, 0.966, 0.9437], ["Al", 0.5376, 0.2752, 0.883], ["Al", 0.0648, 0.598, 0.8513], ["Al", 0.5103, 0.989, 0.6934], ["Al", 0.0288, 0.7719, 0.8957], ["O", 0.6188, 0.8355, 0.6311], ["B", 0.4994, 0.3388, 0.9609], ["B", 0.1582, 0.6938, 0.738], ["B", 0.5414, 0.8975, 0.6419], ["N", 0.0909, 0.5031, 0.8224], ["B", 0.4262, 0.4174, 0.8495], ["N", 0.5401, 0.0467, 0.7283], ["Al", 0.3306, 0.4543, 0.644], ["Al", 0.2988, 0.5494, 0.8784], ["B", 0.4473, 0.713, 0.7778], ["N", 0.5078, 0.8522, 0.6718], ["N", 0.1368, 0.3582, 0.8699], ["N", 0.9422, 0.5085, 0.9587], ["N", 0.9013, 0.4952, 0.6753], ["N", 0.4935, 0.245, 0.8025], ["B", 0.7261, 0.2076, 0.8632], ["B", 0.8902, 0.5928, 0.9464], ["O", 0.558, 0.5188, 0.7219], ["O", 0.7636, 0.7499, 0.8627], ["N", 0.5323, 0.7416, 0.7564], ["Al", 0.7758, 0.8381, 0.8961], ["Al", 0.2225, 0.4753, 0.9413], ["N", 0.9912, 0.0173, 0.6312], ["Al", 0.4398, 0.4409, 0.6953], ["Al", 0.8691, 0.7981, 0.7018], ["Al", 0.3284, 0.8078, 0.946], ["N", 0.6237, 0.2274, 0.8549], ["O", 0.7973, 0.1138, 0.9613], ["O", 0.4901, 0.1655, 0.9105], ["O", 0.3082, 0.4638, 0.9116], ["Al", 0.5418, 0.5682, 0.7545], ["O", 0.8979, 0.6951, 0.6314], ["Al", 0.9572, 0.2538, 0.7737], ["Al", 0.8761, 0.5313, 0.7393], ["O", 0.5259, 0.4785, 0.9622], ["Al", 0.7234, 0.849, 0.7528], ["O", 0.4379, 0.9996, 0.785], ["O", 0.368, 0.7615, 0.9133], ["N", 0.0043, 0.1587, 0.7471], ["O", 0.9987, 0.5044, 0.625], ["B", 0.4651, 0.1206, 0.7928], ["Al", 0.4857, 0.1312, 0.9449], ["Al", 0.5956, 0.7414, 0.6664], ["O", 0.189, 0.6914, 0.7652], ["O", 0.8745, 0.2195, 0.6333], ["N", 0.2259, 0.6608, 0.8723], ["O", 0.829, 0.1973, 0.8724], ["N", 0.8744, 0.9267, 0.7791], ["N", 0.4993, 0.9753, 0.9568], ["Al", 0.6578, 0.6505, 0.9466], ["O", 0.3189, 0.6165, 0.6299], ["Al", 0.635, 0.5796, 0.8742], ["Al", 0.9172, 0.1201, 0.7111], ["N", 0.0464, 0.5827, 0.7223], ["B", 0.1945, 0.2682, 0.6908], ["Al", 0.035, 0.6548, 0.6446], ["O", 0.296, 0.6328, 0.9615], ["Al", 0.346, 0.9971, 0.6411], ["O", 0.3935, 0.4221, 0.7699], ["N", 0.1517, 0.1528, 0.9132], ["O", 0.3539, 0.9873, 0.6789], ["Al", 0.1762, 0.565, 0.7891], ["Al", 0.0058, 0.8751, 0.6447], ["Al", 0.3582, 0.2954, 0.7966], ["O", 0.7861, 0.1577, 0.7033], ["O", 0.7239, 0.6871, 0.7654], ["O", 0.3909, 0.1698, 0.6296], ["O", 0.0533, 0.0239, 0.9647], ["N", 0.8708, 0.7159, 0.806], ["N", 0.9618, 0.8903, 0.9028], ["O", 0.6516, 0.7971, 0.9616], ["O", 0.3197, 0.3644, 0.8279], ["O", 0.9027, 0.6123, 0.9162], ["Al", 0.9793, 0.3467, 0.8874], ["Al", 0.117, 0.3564, 0.831], ["O", 0.6892, 0.344, 0.6299], ["Al", 0.19, 0.8448, 0.6904], ["O", 0.6932, 0.4537, 0.8893], ["O", 0.2641, 0.3256, 0.7171], ["O", 0.0442, 0.4041, 0.9257], ["N", 0.491, 0.975, 0.6285], ["Al", 0.2417, 0.3001, 0.8907], ["N", 0.3672, 0.2074, 0.961], ["B", 0.0552, 0.0222, 0.9077], ["B", 0.1958, 0.0687, 0.76], ["O", 0.8208, 0.3648, 0.9177], ["O", 0.2425, 0.8304, 0.7259], ["N", 0.4234, 0.5788, 0.6746], ["O", 0.5694, 0.4553, 0.8425], ["O", 0.1653, 0.3306, 0.6284], ["O", 0.199, 0.8235, 0.9047], ["O", 0.0758, 0.974, 0.7463], ["O", 0.7996, 0.2342, 0.7646], ["Al", 0.0176, 0.0603, 0.8036], ["O", 0.4772, 0.4529, 0.627], ["O", 0.3039, 0.3132, 0.6708], ["O", 0.8329, 0.6348, 0.7157], ["B", 0.9348, 0.4199, 0.9359], ["O", 0.6577, 0.6611, 0.9102], ["O", 0.8876, 0.551, 0.7744], ["O", 0.1333, 0.4088, 0.7695], ["Al", 0.714, 0.2026, 0.7321], ["Al", 0.1993, 0.3032, 0.7531], ["B", 0.9618, 0.0023, 0.7483], ["B", 0.8532, 0.5783, 0.7998], ["B", 0.8292, 0.4721, 0.8982], ["O", 0.931, 0.4768, 0.8772], ["O", 0.1974, 0.8249, 0.9621], ["O", 0.719, 0.9416, 0.9107], ["N", 0.1607, 0.6719, 0.6751], ["Al", 0.5293, 0.3364, 0.6422], ["N", 0.053, 0.197, 0.6839], ["Al", 0.7364, 0.4754, 0.695], ["O", 0.5732, 0.3981, 0.677], ["O", 0.1922, 0.3327, 0.9631], ["B", 0.8317, 0.7767, 0.7845]]}, "structure_after_r2scan": {"lattice_angstrom": [[9.567, 5.524, 0.0], [-9.567, 5.524, 0.0], [0.0, 0.0, 47.495]], "sites_fractional": [["Ga", 0.0056, 0.5041, 0.5866], ["Ga", 0.1693, 0.8412, 0.5922], ["Ga", 0.0003, 0.0058, 0.5924], ["Ga", 0.1671, 0.3344, 0.5888], ["Ga", 0.3324, 0.6656, 0.5918], ["Ga", 0.3395, 0.1686, 0.5905], ["Ga", 0.5011, 0.4995, 0.5889], ["Ga", 0.6651, 0.8362, 0.5923], ["Ga", 0.5046, 0.9987, 0.59], ["Ga", 0.6739, 0.3374, 0.5894], ["Ga", 0.8455, 0.6737, 0.593], ["Ga", 0.8369, 0.1743, 0.5925], ["N", 0.1724, 0.6748, 0.5771], ["N", 0.3382, 0.0028, 0.5769], ["N", 0.1726, 0.169, 0.5774], ["N", 0.3353, 0.5016, 0.5766], ["N", 0.4993, 0.8288, 0.5767], ["N", 0.5058, 0.3349, 0.5766], ["N", 0.6727, 0.6705, 0.5801], ["N", 0.8302, 0.0042, 0.5785], ["N", 0.6713, 0.1699, 0.5775], ["N", 0.8358, 0.5058, 0.5765], ["N", 0.0031, 0.8404, 0.5771], ["N", 0.0011, 0.3337, 0.5758], ["Ga", 0.169, 0.6695, 0.5362], ["Ga", 0.3334, 0.9998, 0.5363], ["Ga", 0.1673, 0.1661, 0.5364], ["Ga", 0.3333, 0.5007, 0.5359], ["Ga", 0.4997, 0.8322, 0.5362], ["Ga", 0.5004, 0.3328, 0.5357], ["Ga", 0.6689, 0.6684, 0.5372], ["Ga", 0.8328, 0.0008, 0.537], ["Ga", 0.6678, 0.1668, 0.5363], ["Ga", 0.833, 0.5015, 0.5358], ["Ga", 0.0007, 0.8344, 0.5367], ["Ga", 0.9995, 0.3322, 0.5354], ["N", 0.0, 0.5, 0.5226], ["N", 0.1667, 0.8333, 0.5226], ["N", 0.0, 0.0, 0.5226], ["N", 0.1667, 0.3333, 0.5226], ["N", 0.3333, 0.6667, 0.5226], ["N", 0.3333, 0.1667, 0.5226], ["N", 0.5, 0.5, 0.5226], ["N", 0.6667, 0.8333, 0.5226], ["N", 0.5, 0.0, 0.5226], ["N", 0.6667, 0.3333, 0.5226], ["N", 0.8333, 0.6667, 0.5226], ["N", 0.8333, 0.1667, 0.5226], ["Ga", 0.0, 0.5, 0.4814], ["Ga", 0.1667, 0.8333, 0.4814], ["Ga", 0.0, 0.0, 0.4814], ["Ga", 0.1667, 0.3333, 0.4814], ["Ga", 0.3333, 0.6667, 0.4814], ["Ga", 0.3333, 0.1667, 0.4814], ["Ga", 0.5, 0.5, 0.4814], ["Ga", 0.6667, 0.8333, 0.4814], ["Ga", 0.5, 0.0, 0.4814], ["Ga", 0.6667, 0.3333, 0.4814], ["Ga", 0.8333, 0.6667, 0.4814], ["Ga", 0.8333, 0.1667, 0.4814], ["N", 0.1667, 0.6667, 0.4679], ["N", 0.3333, 1.0, 0.4679], ["N", 0.1667, 0.1667, 0.4679], ["N", 0.3333, 0.5, 0.4679], ["N", 0.5, 0.8333, 0.4679], ["N", 0.5, 0.3333, 0.4679], ["N", 0.6667, 0.6667, 0.4679], ["N", 0.8333, 1.0, 0.4679], ["N", 0.6667, 0.1667, 0.4679], ["N", 0.8333, 0.5, 0.4679], ["N", 0.0, 0.8333, 0.4679], ["N", 1.0, 0.3333, 0.4679], ["Ga", 0.1667, 0.6667, 0.4267], ["Ga", 0.3333, 1.0, 0.4267], ["Ga", 0.1667, 0.1667, 0.4267], ["Ga", 0.3333, 0.5, 0.4267], ["Ga", 0.5, 0.8333, 0.4267], ["Ga", 0.5, 0.3333, 0.4267], ["Ga", 0.6667, 0.6667, 0.4267], ["Ga", 0.8333, 1.0, 0.4267], ["Ga", 0.6667, 0.1667, 0.4267], ["Ga", 0.8333, 0.5, 0.4267], ["Ga", 0.0, 0.8333, 0.4267], ["Ga", 1.0, 0.3333, 0.4267], ["N", 0.0, 0.5, 0.4132], ["N", 0.1667, 0.8333, 0.4132], ["N", 0.0, 0.0, 0.4132], ["N", 0.1667, 0.3333, 0.4132], ["N", 0.3333, 0.6667, 0.4132], ["N", 0.3333, 0.1667, 0.4132], ["N", 0.5, 0.5, 0.4132], ["N", 0.6667, 0.8333, 0.4132], ["N", 0.5, 0.0, 0.4132], ["N", 0.6667, 0.3333, 0.4132], ["N", 0.8333, 0.6667, 0.4132], ["N", 0.8333, 0.1667, 0.4132], ["Ga", 0.0, 0.5, 0.372], ["Ga", 0.1667, 0.8333, 0.372], ["Ga", 0.0, 0.0, 0.372], ["Ga", 0.1667, 0.3333, 0.372], ["Ga", 0.3333, 0.6667, 0.372], ["Ga", 0.3333, 0.1667, 0.372], ["Ga", 0.5, 0.5, 0.372], ["Ga", 0.6667, 0.8333, 0.372], ["Ga", 0.5, 0.0, 0.372], ["Ga", 0.6667, 0.3333, 0.372], ["Ga", 0.8333, 0.6667, 0.372], ["Ga", 0.8333, 0.1667, 0.372], ["N", 0.1667, 0.6667, 0.3585], ["N", 0.3333, 1.0, 0.3585], ["N", 0.1667, 0.1667, 0.3585], ["N", 0.3333, 0.5, 0.3585], ["N", 0.5, 0.8333, 0.3585], ["N", 0.5, 0.3333, 0.3585], ["N", 0.6667, 0.6667, 0.3585], ["N", 0.8333, 1.0, 0.3585], ["N", 0.6667, 0.1667, 0.3585], ["N", 0.8333, 0.5, 0.3585], ["N", 0.0, 0.8333, 0.3585], ["N", 1.0, 0.3333, 0.3585], ["H", 0.3333, 1.0, 0.3371], ["H", 0.1667, 0.1667, 0.3371], ["H", 0.3333, 0.5, 0.3371], ["H", 0.5, 0.8333, 0.3371], ["H", 0.6667, 0.6667, 0.3371], ["H", 0.6667, 0.1667, 0.3371], ["H", 0.8333, 0.5, 0.3371], ["H", 0.0, 0.8333, 0.3371], ["H", 1.0, 0.3333, 0.3371], ["Ga", 0.9907, 0.5015, 0.9971], ["Ga", 0.1668, 0.8321, 0.9989], ["Ga", 0.0006, 0.9986, 0.0003], ["Ga", 0.1629, 0.33, 0.0016], ["Ga", 0.323, 0.6587, 0.0004], ["Ga", 0.3312, 0.1646, 0.0015], ["Ga", 0.4971, 0.4967, 0.0037], ["Ga", 0.6635, 0.8297, 0.0006], ["Ga", 0.4974, 0.9941, 0.9974], ["Ga", 0.6627, 0.3282, 0.0017], ["Ga", 0.8319, 0.6648, 0.0015], ["Ga", 0.8272, 0.1572, 0.9975], ["N", 0.1582, 0.6598, 0.0136], ["N", 0.3342, 0.9994, 0.0133], ["N", 0.1672, 0.1677, 0.0151], ["N", 0.3313, 0.4979, 0.014], ["N", 0.4941, 0.827, 0.0127], ["N", 0.4987, 0.3321, 0.0154], ["N", 0.6651, 0.6641, 0.0137], ["N", 0.8312, 0.9945, 0.0136], ["N", 0.6629, 0.162, 0.0129], ["N", 0.8267, 0.4966, 0.0138], ["N", 0.9986, 0.8291, 0.0132], ["N", 0.9934, 0.3324, 0.0109], ["Ga", 0.1648, 0.6656, 0.0543], ["Ga", 0.3339, 0.9997, 0.0543], ["Ga", 0.167, 0.1668, 0.0554], ["Ga", 0.3326, 0.5001, 0.0553], ["Ga", 0.499, 0.8331, 0.0542], ["Ga", 0.4998, 0.3325, 0.0558], ["Ga", 0.6673, 0.6673, 0.0553], ["Ga", 0.8336, 0.9999, 0.0544], ["Ga", 0.6659, 0.1651, 0.0541], ["Ga", 0.8331, 0.4995, 0.0548], ["Ga", 0.0008, 0.8334, 0.0544], ["Ga", 0.9979, 0.3334, 0.0534], ["N", 0.0, 0.5, 0.0682], ["N", 0.1667, 0.8333, 0.0682], ["N", 0.0, 0.0, 0.0682], ["N", 0.1667, 0.3333, 0.0682], ["N", 0.3333, 0.6667, 0.0682], ["N", 0.3333, 0.1667, 0.0682], ["N", 0.5, 0.5, 0.0682], ["N", 0.6667, 0.8333, 0.0682], ["N", 0.5, 0.0, 0.0682], ["N", 0.6667, 0.3333, 0.0682], ["N", 0.8333, 0.6667, 0.0682], ["N", 0.8333, 0.1667, 0.0682], ["Ga", 0.0, 0.5, 0.1094], ["Ga", 0.1667, 0.8333, 0.1094], ["Ga", 0.0, 0.0, 0.1094], ["Ga", 0.1667, 0.3333, 0.1094], ["Ga", 0.3333, 0.6667, 0.1094], ["Ga", 0.3333, 0.1667, 0.1094], ["Ga", 0.5, 0.5, 0.1094], ["Ga", 0.6667, 0.8333, 0.1094], ["Ga", 0.5, 0.0, 0.1094], ["Ga", 0.6667, 0.3333, 0.1094], ["Ga", 0.8333, 0.6667, 0.1094], ["Ga", 0.8333, 0.1667, 0.1094], ["N", 0.1667, 0.6667, 0.1228], ["N", 0.3333, 1.0, 0.1228], ["N", 0.1667, 0.1667, 0.1228], ["N", 0.3333, 0.5, 0.1228], ["N", 0.5, 0.8333, 0.1228], ["N", 0.5, 0.3333, 0.1228], ["N", 0.6667, 0.6667, 0.1228], ["N", 0.8333, 1.0, 0.1228], ["N", 0.6667, 0.1667, 0.1228], ["N", 0.8333, 0.5, 0.1228], ["N", 0.0, 0.8333, 0.1228], ["N", 1.0, 0.3333, 0.1228], ["Ga", 0.1667, 0.6667, 0.164], ["Ga", 0.3333, 1.0, 0.164], ["Ga", 0.1667, 0.1667, 0.164], ["Ga", 0.3333, 0.5, 0.164], ["Ga", 0.5, 0.8333, 0.164], ["Ga", 0.5, 0.3333, 0.164], ["Ga", 0.6667, 0.6667, 0.164], ["Ga", 0.8333, 1.0, 0.164], ["Ga", 0.6667, 0.1667, 0.164], ["Ga", 0.8333, 0.5, 0.164], ["Ga", 0.0, 0.8333, 0.164], ["Ga", 1.0, 0.3333, 0.164], ["N", 0.0, 0.5, 0.1775], ["N", 0.1667, 0.8333, 0.1775], ["N", 0.0, 0.0, 0.1775], ["N", 0.1667, 0.3333, 0.1775], ["N", 0.3333, 0.6667, 0.1775], ["N", 0.3333, 0.1667, 0.1775], ["N", 0.5, 0.5, 0.1775], ["N", 0.6667, 0.8333, 0.1775], ["N", 0.5, 0.0, 0.1775], ["N", 0.6667, 0.3333, 0.1775], ["N", 0.8333, 0.6667, 0.1775], ["N", 0.8333, 0.1667, 0.1775], ["Ga", 0.0, 0.5, 0.2187], ["Ga", 0.1667, 0.8333, 0.2187], ["Ga", 0.0, 0.0, 0.2187], ["Ga", 0.1667, 0.3333, 0.2187], ["Ga", 0.3333, 0.6667, 0.2187], ["Ga", 0.3333, 0.1667, 0.2187], ["Ga", 0.5, 0.5, 0.2187], ["Ga", 0.6667, 0.8333, 0.2187], ["Ga", 0.5, 0.0, 0.2187], ["Ga", 0.6667, 0.3333, 0.2187], ["Ga", 0.8333, 0.6667, 0.2187], ["Ga", 0.8333, 0.1667, 0.2187], ["N", 0.1667, 0.6667, 0.2322], ["N", 0.3333, 1.0, 0.2322], ["N", 0.1667, 0.1667, 0.2322], ["N", 0.3333, 0.5, 0.2322], ["N", 0.5, 0.8333, 0.2322], ["N", 0.5, 0.3333, 0.2322], ["N", 0.6667, 0.6667, 0.2322], ["N", 0.8333, 1.0, 0.2322], ["N", 0.6667, 0.1667, 0.2322], ["N", 0.8333, 0.5, 0.2322], ["N", 0.0, 0.8333, 0.2322], ["N", 1.0, 0.3333, 0.2322], ["H", 0.3333, 1.0, 0.2537], ["H", 0.1667, 0.1667, 0.2537], ["H", 0.3333, 0.5, 0.2537], ["H", 0.5, 0.8333, 0.2537], ["H", 0.6667, 0.6667, 0.2537], ["H", 0.6667, 0.1667, 0.2537], ["H", 0.8333, 0.5, 0.2537], ["H", 0.0, 0.8333, 0.2537], ["H", 1.0, 0.3333, 0.2537], ["O", 0.9979, 0.9812, 0.8334], ["O", 0.3801, 0.3087, 0.8729], ["B", 0.2536, 0.7543, 0.8948], ["Al", 0.8537, 0.374, 0.6453], ["O", 0.4379, 0.5481, 0.8639], ["Al", 0.3286, 0.682, 0.6667], ["O", 0.9967, 0.7294, 0.8581], ["Al", 0.3597, 0.9776, 0.7482], ["O", 0.7169, 0.3719, 0.7244], ["O", 0.0342, 0.8567, 0.6825], ["Al", 0.9067, 0.8037, 0.8388], ["O", 0.7354, 0.7327, 0.6763], ["Al", 0.624, 0.3534, 0.8257], ["B", 0.032, 0.5707, 0.6924], ["O", 0.983, 0.2132, 0.8085], ["N", 0.1709, 0.8604, 0.6325], ["O", 0.6069, 0.3115, 0.9622], ["Al", 0.008, 0.182, 0.645], ["O", 0.3036, 0.0983, 0.7477], ["O", 0.7919, 0.4802, 0.8195], ["O", 0.351, 0.6633, 0.795], ["N", 0.1734, 0.1606, 0.7807], ["O", 0.8129, 0.6521, 0.9599], ["N", 0.8341, 0.926, 0.7224], ["Al", 0.1827, 0.1744, 0.9501], ["Al", 0.665, 0.9666, 0.9433], ["Al", 0.5258, 0.2769, 0.8821], ["Al", 0.0533, 0.5999, 0.8505], ["Al", 0.5377, 0.9994, 0.6963], ["Al", 0.0185, 0.7739, 0.8946], ["O", 0.6193, 0.832, 0.6316], ["B", 0.496, 0.3394, 0.9606], ["B", 0.1434, 0.6949, 0.7388], ["B", 0.5451, 0.8981, 0.6429], ["N", 0.0795, 0.5048, 0.822], ["B", 0.4137, 0.4206, 0.8486], ["N", 0.5221, 0.0369, 0.732], ["Al", 0.3211, 0.455, 0.6439], ["Al", 0.2859, 0.5506, 0.8778], ["B", 0.4312, 0.7073, 0.7739], ["N", 0.5122, 0.8531, 0.6728], ["N", 0.1239, 0.3583, 0.8694], ["N", 0.9369, 0.5111, 0.958], ["N", 0.9085, 0.499, 0.6748], ["N", 0.4765, 0.2487, 0.8018], ["B", 0.7125, 0.2085, 0.8619], ["B", 0.8852, 0.5957, 0.9456], ["O", 0.5448, 0.5005, 0.7212], ["O", 0.7525, 0.7506, 0.8619], ["N", 0.5131, 0.7311, 0.7518], ["Al", 0.7654, 0.8386, 0.8952], ["Al", 0.2139, 0.4746, 0.9407], ["N", 0.9902, 0.0189, 0.6313], ["Al", 0.4134, 0.4286, 0.6949], ["Al", 0.8664, 0.7971, 0.7016], ["Al", 0.3225, 0.8076, 0.9457], ["N", 0.6097, 0.2283, 0.8537], ["O", 0.7924, 0.113, 0.961], ["O", 0.4833, 0.1707, 0.9101], ["O", 0.2976, 0.4635, 0.9108], ["Al", 0.529, 0.5644, 0.7533], ["O", 0.9025, 0.7011, 0.6311], ["Al", 0.941, 0.2572, 0.7733], ["Al", 0.8695, 0.5242, 0.7382], ["O", 0.5237, 0.4797, 0.9619], ["Al", 0.7059, 0.8447, 0.7511], ["O", 0.3928, 0.9925, 0.7867], ["O", 0.3566, 0.7617, 0.9128], ["N", 0.98, 0.1592, 0.7457], ["O", 0.9947, 0.5059, 0.6245], ["B", 0.4355, 0.1176, 0.7943], ["Al", 0.481, 0.132, 0.9442], ["Al", 0.5883, 0.7336, 0.6671], ["O", 0.1684, 0.695, 0.7664], ["O", 0.8678, 0.2208, 0.6325], ["N", 0.2124, 0.6612, 0.8721], ["O", 0.8163, 0.1992, 0.871], ["N", 0.8562, 0.926, 0.7776], ["N", 0.4945, 0.976, 0.9562], ["Al", 0.6533, 0.6522, 0.9459], ["O", 0.3183, 0.6197, 0.6301], ["Al", 0.6229, 0.5802, 0.8733], ["Al", 0.8887, 0.1148, 0.7099], ["N", 0.0412, 0.5789, 0.7227], ["B", 0.1694, 0.268, 0.6905], ["Al", 0.0287, 0.6495, 0.6466], ["O", 0.2893, 0.6317, 0.9612], ["Al", 0.3532, 0.9995, 0.6425], ["O", 0.3792, 0.4231, 0.7683], ["N", 0.145, 0.1531, 0.9126], ["O", 0.3636, 0.9907, 0.6798], ["Al", 0.162, 0.5672, 0.7886], ["Al", 0.0154, 0.881, 0.6444], ["Al", 0.341, 0.2983, 0.7954], ["O", 0.7381, 0.1315, 0.7015], ["O", 0.7059, 0.6854, 0.7646], ["O", 0.3919, 0.1693, 0.6295], ["O", 0.0499, 0.0251, 0.9644], ["N", 0.8589, 0.7179, 0.8045], ["N", 0.9507, 0.8915, 0.9024], ["O", 0.6474, 0.7978, 0.9613], ["O", 0.3058, 0.3675, 0.8271], ["O", 0.8941, 0.6137, 0.9156], ["Al", 0.9664, 0.3472, 0.8867], ["Al", 0.1039, 0.3574, 0.8304], ["O", 0.6864, 0.3496, 0.6299], ["Al", 0.1951, 0.852, 0.6905], ["O", 0.683, 0.4548, 0.8887], ["O", 0.2425, 0.3281, 0.7165], ["O", 0.036, 0.4037, 0.9253], ["N", 0.4963, 0.9764, 0.629], ["Al", 0.2298, 0.3003, 0.8897], ["N", 0.3633, 0.2089, 0.9607], ["B", 0.0458, 0.0227, 0.9075], ["B", 0.1801, 0.0747, 0.7578], ["O", 0.8138, 0.3658, 0.9169], ["O", 0.224, 0.8319, 0.727], ["N", 0.4131, 0.5745, 0.6751], ["O", 0.5573, 0.4585, 0.8417], ["O", 0.157, 0.3321, 0.6277], ["O", 0.1877, 0.8261, 0.9042], ["O", 0.0591, 0.9799, 0.7444], ["O", 0.7873, 0.2444, 0.764], ["Al", 0.0003, 0.0609, 0.8022], ["O", 0.4668, 0.4487, 0.6269], ["O", 0.2776, 0.3061, 0.6706], ["O", 0.8248, 0.636, 0.7177], ["B", 0.9276, 0.4213, 0.9352], ["O", 0.6488, 0.6618, 0.9096], ["O", 0.8692, 0.5479, 0.7732], ["O", 0.117, 0.4106, 0.7689], ["Al", 0.6872, 0.2002, 0.7336], ["Al", 0.1775, 0.3027, 0.7523], ["B", 0.9428, 0.0043, 0.747], ["B", 0.8392, 0.5792, 0.7986], ["B", 0.819, 0.4728, 0.8974], ["O", 0.9188, 0.4777, 0.8762], ["O", 0.193, 0.8255, 0.9621], ["O", 0.7083, 0.9418, 0.9099], ["N", 0.1629, 0.6784, 0.676], ["Al", 0.525, 0.3367, 0.6423], ["N", 0.0278, 0.1999, 0.6836], ["Al", 0.6818, 0.4822, 0.7025], ["O", 0.5478, 0.3884, 0.6774], ["O", 0.1871, 0.333, 0.9626], ["B", 0.8161, 0.7769, 0.7833]]}, "definitions": "The barrier for holes is the channel's valence edge less the insulator's, and that for electrons is the insulator's conduction edge less the channel's. By our own rule, the glass's valence edge passes over one filled level for every 20 anions, which in oxides usually puts it 0.2 to 0.7 eV under the highest, and with nitrogen can put it further. Its conduction edge passes over up to as many empty levels that are spread over fewer than ten atoms.", "run_times": ["r²SCAN and HSE06 on the channel's crystal (4 atoms): 11 s on 16 vCPUs (Intel Xeon).", "melt, quench and vibrations of the glass with PET-MAD, 6 runs (129 atoms): 2,514 to 3,375 s each on 4 vCPUs (AMD EPYC).", "r²SCAN relaxation of the glass in the DFT code, 6 runs (129 atoms): 149 to 229 s each on 16 vCPUs (AMD EPYC, Intel Xeon).", "levels of the glass in the DFT code, once with HSE06 and twice with dielectric-dependent PBE0, 6 runs (129 atoms): 177 to 288 s each on 16 vCPUs (AMD EPYC, Intel Xeon).", "melt and quench of the insulator on the channel with PET-MAD, 10 runs (314 atoms): 921 to 5,056 s each on 16 vCPUs (AMD EPYC, Intel Xeon).", "r²SCAN relaxation of the stack in the DFT code, 10 runs (404 atoms): 384 to 1,443 s each on 16 vCPUs (AMD EPYC, Intel Xeon)."]}